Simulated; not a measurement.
{"formula": "VRhGa", "space_group": "P6_3/mmc", "property": "electric field gradients and quadrupole couplings", "method": {"name": "r²SCAN", "program": "dft", "known_error": "In our tests on 74 crystals, none a known magnet or with a U, 83 quadrupole couplings lay typically 10% from the measured ones, but small ones can be far off, and in four salts with nearly degenerate d orbitals Fe's Mössbauer splittings were mostly 1.6 to 3 times too large."}, "notes": ["The gradients are for atoms at rest. Vzz is the tensor's principal value of largest size. A coupling is the size of eQVzz/h, for the isotope's tabulated quadrupole moment Q (Stone, IAEA, INDC(NDS)-0833, 2021).", "The gradients are those of the magnetic state, whose order, uneven filling of the orbitals or slight distortion can give a site a gradient or an asymmetry that the structure's symmetry forbids. Where it makes a site's atoms differ, the largest is given. An NQR line leaves out the hyperfine field of that order, which would split it."], "caution": "Some of these results are doubtful; see the notes after them.", "values": {"sites": {"V": {"Vzz_1e21_V_per_m2": -1.96, "asymmetry": 0.0, "isotope": "51V", "quadrupole_coupling_size_MHz": 2.47, "highest_NQR_line_MHz": 0.528}, "Rh": {"Vzz_1e21_V_per_m2": 3.76, "asymmetry": 0.0}, "Ga": {"Vzz_1e21_V_per_m2": 2.32, "asymmetry": 0.0, "Vzz_axis": "along c (towards a neighbouring Rh)", "isotope": "69Ga", "quadrupole_coupling_size_MHz": 9.58, "highest_NQR_line_MHz": 4.79}}}, "structure": {"cell": {"a": 4.344, "c": 5.065}, "sites": [["V", "2a", 0, 0, 0], ["Rh", "2c", "1/3", "2/3", 0.25], ["Ga", "2d", "1/3", "2/3", 0.75]], "relaxed_in": "r²SCAN", "starting_structure": "a calculated one from the Alexandria database"}, "ground_state": {"method": "r²SCAN", "program": "dft", "energy_above_hull_meV_per_atom": 4, "magnetic_order": "antiferromagnetic"}, "notes_on_the_results": {"notes": ["By Löwdin's projections, Ga's p orbital along the axis of Vzz holds 0.78 electrons, and the two across it 0.87 each on average. These counts move charge from anions to cations, so they compare only between sites with like neighbours, and to about 0.03 electron. In our tests an imbalance of under 0.2 electron followed the gradient poorly.", "At V and Rh, a coarser mesh of k-points may change the gradient by up to a quarter, or by 0.04 × 10²¹ V/m² where it is small.", "The remaining notes are on the crystal's structure and ground state.", "Only some starts reach its moments, and DFT often gives such a metal moments that the real one lacks, so this one's may not be real."]}, "run_times": {"this_property": ["r²SCAN single point with electric field gradients, 2 runs (6 atoms, spin-polarised): 32 s (2,925 k-points) and 58 s (5,776 k-points) on 16 vCPUs (AMD EPYC).", "r²SCAN single point (6 atoms, 1,440 k-points, spin-polarised): 38 s on 4 vCPUs (AMD EPYC).", "Together these used 27 vCPU-minutes."]}}